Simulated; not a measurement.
{"formula": "C9H9N3O2", "space_group": "P-1", "property": "Bader charges", "method": {"name": "r²SCAN+rVV10, with Bader's analysis of the density", "program": "our DFT code", "known_error": "In our tests on over 100 crystals, our DFT code's and VASP's mean charges of an element differed by 0.01 e in the median, and by about 0.3 e at most, in perchlorates, where our DFT code's match a calculation with all the electrons."}, "notes": ["Sites are numbered by element in the order of the structure's list, and are given only where an element's atoms differ by 0.05 e or more.", "A Bader charge is not an oxidation state: in a salt it's usually smaller, and in an alloy it also counts how the atoms share the space.", "Our own script averages the atoms' charges, and gives any maximum of the density on a bond between two like atoms of a non-metal or metalloid to those atoms."], "caution": "The crystal's structure or ground state is in some doubt; see the notes after the results.", "structure": {"cell": {"a": 6.419, "b": 6.853, "c": 10.578, "alpha": 76.56, "beta": 75.38, "gamma": 66.4}, "sites": [["C", "2i", 0.0055, 0.2686, 0.2724], ["C", "2i", 0.0429, 0.761, 0.3306], ["C", "2i", 0.0523, 0.7349, 0.591], ["C", "2i", 0.1418, 0.6925, 0.8249], ["C", "2i", 0.1582, 0.2276, 0.4497], ["C", "2i", 0.1641, 0.2133, 0.5829], ["C", "2i", 0.2534, 0.7257, 0.3684], ["C", "2i", 0.2577, 0.7143, 0.4988], ["C", "2i", 0.375, 0.2261, 0.1112], ["H", "2i", 0.0619, 0.8026, 0.898], ["H", "2i", 0.3045, 0.71, 0.7726], ["H", "2i", 0.1803, 0.529, 0.8794], ["H", "2i", 0.3213, 0.1779, 0.6181], ["H", "2i", 0.2931, 0.1881, 0.0467], ["H", "2i", 0.4063, 0.7097, 0.2931], ["H", "2i", 0.4145, 0.6907, 0.5311], ["H", "2i", 0.3928, 0.3819, 0.0719], ["H", "2i", 0.4551, 0.8969, 0.8817], ["O", "2i", 0.1338, 0.2077, 0.8425], ["O", "2i", 0.2235, 0.7674, 0.1126], ["N", "2i", 0.044, 0.774, 0.1919], ["N", "2i", 0.2344, 0.2338, 0.2422], ["N", "2i", 0.3342, 0.2079, 0.3456]], "relaxed_in": "r²SCAN+rVV10", "starting_structure": "a measured one from the Crystallography Open Database"}, "values": {"mean_charges_e": {"C": 0.17, "H": 0.08, "O": -0.51, "N": -0.41}, "charges_of_unlike_sites_e": {"C1": 0.44, "C2": 0.24, "C3": -0.01, "C4": -0.02, "C5": 0.51, "C6": 0.03, "C7": 0.0, "C8": 0.0, "C9": 0.31, "H1": 0.06, "H2": 0.07, "H3": 0.06, "H4": 0.13, "H5": 0.08, "H6": 0.09, "H7": 0.09, "H8": 0.07, "H9": 0.1, "N1": 0.32, "N2": -0.86, "N3": -0.69}, "mean_basin_volumes_Å3": {"C": 9.4, "H": 6.0, "O": 16.4, "N": 10.5}}, "ground_state": {"method": "r²SCAN+rVV10", "program": "our DFT code", "energy_above_hull_meV_per_atom": 352, "magnetic_order": "none"}, "notes_on_the_results": {"notes": ["The remaining notes are on the crystal's structure and ground state.", "Its volume ends 8% smaller than in the measured structure from which it began. The calculation leaves out thermal and zero-point expansion.", "In our tests on crystals of molecules, so narrow a gap in r²SCAN+rVV10 was typically 25 to 40% narrower than HSE06's, which may itself be too narrow."]}, "run_times": {"this_property": ["Our DFT code, r²SCAN+rVV10 single point with Bader charges (46 atoms, 108 k-points): 32 s on 16 vCPUs (AMD EPYC)."]}}